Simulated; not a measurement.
{"material": "amorphous BeO on SiGe", "family": "amorphous insulators on silicon, germanium and other cubic channels", "design": {"channel": "SiGe", "host": "Be", "guest": null, "share": 0.4, "nitrogen": 0}, "what": "one periodic stack of amorphous BeO and SiGe(001), with two interfaces", "formula": "Be88Ge44O104Si44", "method": "A stack is periodic, with two abrupt interfaces on SiGe(001), and has no native oxide, interlayer, hydrogen or fixed charge. The insulator has just enough extra anions to take the electrons of the faces' cut bonds. The channel is an unstrained, ordered cell of eight atoms, and not a random alloy. The insulator was melted and quenched between the faces by the learned potential PET-MAD, with every mass set to 25 u, under restraints that keep the channel whole, its back bonds free of anions, the anions apart and the film unpolarised. Then r²SCAN relaxed it for up to about eight steps at one k-point, with the channel's inner planes held, and lined up the two sides by the potentials at their atoms. The insulator's edges are medians over 6 cells of the glass alone, which PET-MAD quenched and r²SCAN relaxed. They are from PBE0 with 1/ε∞ of exact exchange, in one snapshot of PET-MAD's zero-point and 300 K vibrations. The channel's edges are HSE06's at r²SCAN's lattice, with the valence edge raised as spin–orbit coupling raises r²SCAN's. The code is our DFT code, but for the channel's lattice and spin–orbit shift and the glass's ε∞, which are VASP's.", "check_against_measurements": {"summary": "This method failed its check, against internal photoemission from one group on 12 channels and photoemission from seven groups on silicon. Between channels, a change in the insulator's conduction edge over the channel's valence edge was 0.68 eV off (root mean square), where 0.5 was allowed and predicting no change gives 0.70. A change of insulator was 0.69 eV off for electrons, against 0.64, and 0.87 for holes, against 0.92. Without silica, both were about twice as far off as predicting no change. Against internal photoemission, the conduction edges of insulators other than silica lay 0.5 eV too low on silicon, on average, and 0.5 eV too high on germanium. Barriers for holes were 0.7 eV too high on average, and Al₂O₃'s and HfO₂'s on silicon 0.9 to 2.3 eV too high. Nine of the alloy channels weren't compared, SiGe among them. The channel's gap, which the barrier for electrons subtracts, is unchecked, as are the density, the permittivity and the bonds.", "properties": {}}, "caveats": ["The potential feels no long-range field, and it sets where the ions near the interface end up, and so the interface's dipole. Melting eight pairs again in r²SCAN moved their mean barriers by up to 0.7 eV, and the standard errors leave that out.", "A stack has a gap if r²SCAN gives it over 0.3 eV at its one k-point. The others are averaged in, and the mean is unsound if they are the majority.", "By our own rule, a cell is partly crystallised if its cations' strongest Bragg peak is over half a perfect crystal's. Glassy ones have 0.15 to 0.4 of it, and some lie between.", "The hybrid's gaps of these glasses can miss those of real films by about 2 eV either way. Silica's is 9.9 eV against a measured 8.9 (Afanas'ev and Stesmans, 2000)."], "this_stack": {"electron_barrier_ev": 4.455, "hole_barrier_ev": 3.0, "r2scan_gap_at_one_k_point_ev": 0.441}, "mean_of_all_stacks": {"electron_barrier_ev": 3.646, "hole_barrier_ev": 3.808, "percent_with_a_gap": 80.0}, "partly_crystallised": false, "strongest_bragg_peak_of_the_cations": 0.141, "mean_atom_of_the_channel_faces": {"bonds_to_insulator_anions": 1.938, "bonds_to_insulator_cations": 0.062, "bonds_along_the_face": 0.0, "share_with_under_four_bonds": 0.062}, "largest_force_left_ev_angstrom": 0.107, "quench_ps": 15.0, "structure_from_learned_potential": {"lattice_angstrom": [[11.106, 0.0, 0.0], [0.0, 11.106, 0.0], [0.0, 0.0, 30.856]], "sites_fractional": [["Si", 0.0449, 0.0212, 0.4487], ["Ge", 0.2305, 0.2576, 0.446], ["Si", 0.0209, 0.5018, 0.4431], ["Ge", 0.2318, 0.7218, 0.4522], ["Si", 0.531, 0.0157, 0.4526], ["Ge", 0.7547, 0.2112, 0.4564], ["Si", 0.5515, 0.5123, 0.4616], ["Ge", 0.7348, 0.7447, 0.4477], ["Si", 0.1202, 0.3755, 0.3951], ["Ge", 0.392, 0.1354, 0.4099], ["Si", 0.1329, 0.8716, 0.4049], ["Ge", 0.3941, 0.6124, 0.413], ["Si", 0.6372, 0.3712, 0.4119], ["Ge", 0.8901, 0.1115, 0.4048], ["Si", 0.6192, 0.8792, 0.4029], ["Ge", 0.8829, 0.629, 0.4062], ["Si", 0.9966, 0.2452, 0.3575], ["Ge", 0.2582, 0.0056, 0.3624], ["Si", 0.0058, 0.7538, 0.3602], ["Ge", 0.2576, 0.5069, 0.3602], ["Si", 0.5102, 0.257, 0.3626], ["Ge", 0.7495, 0.9999, 0.3596], ["Si", 0.4986, 0.7465, 0.3618], ["Ge", 0.751, 0.4995, 0.3624], ["Si", 0.1223, 0.125, 0.3149], ["Ge", 0.3778, 0.375, 0.3149], ["Si", 0.1223, 0.625, 0.3149], ["Ge", 0.3778, 0.875, 0.3149], ["Si", 0.6223, 0.125, 0.3149], ["Ge", 0.8778, 0.375, 0.3149], ["Si", 0.6223, 0.625, 0.3149], ["Ge", 0.8778, 0.875, 0.3149], ["Si", 0.0027, 0.0, 0.2699], ["Ge", 0.2472, 0.25, 0.2699], ["Si", 0.0027, 0.5, 0.2699], ["Ge", 0.2472, 0.75, 0.2699], ["Si", 0.5027, 0.0, 0.2699], ["Ge", 0.7472, 0.25, 0.2699], ["Si", 0.5027, 0.5, 0.2699], ["Ge", 0.7472, 0.75, 0.2699], ["Si", 0.1223, 0.375, 0.225], ["Ge", 0.3778, 0.125, 0.225], ["Si", 0.1223, 0.875, 0.225], ["Ge", 0.3778, 0.625, 0.225], ["Si", 0.6223, 0.375, 0.225], ["Ge", 0.8778, 0.125, 0.225], ["Si", 0.6223, 0.875, 0.225], ["Ge", 0.8778, 0.625, 0.225], ["Si", 0.0027, 0.25, 0.18], ["Ge", 0.2472, 0.0, 0.18], ["Si", 0.0027, 0.75, 0.18], ["Ge", 0.2472, 0.5, 0.18], ["Si", 0.5027, 0.25, 0.18], ["Ge", 0.7472, 0.0, 0.18], ["Si", 0.5027, 0.75, 0.18], ["Ge", 0.7472, 0.5, 0.18], ["Si", 0.1223, 0.125, 0.135], ["Ge", 0.3778, 0.375, 0.135], ["Si", 0.1223, 0.625, 0.135], ["Ge", 0.3778, 0.875, 0.135], ["Si", 0.6223, 0.125, 0.135], ["Ge", 0.8778, 0.375, 0.135], ["Si", 0.6223, 0.625, 0.135], ["Ge", 0.8778, 0.875, 0.135], ["Si", 0.003, 0.9995, 0.0901], ["Ge", 0.2445, 0.2518, 0.0885], ["Si", 0.9947, 0.5064, 0.0917], ["Ge", 0.2532, 0.7442, 0.0924], ["Si", 0.4993, 0.0061, 0.0895], ["Ge", 0.7471, 0.2493, 0.0895], ["Si", 0.5046, 0.4991, 0.0891], ["Ge", 0.7486, 0.7493, 0.0874], ["Si", 0.1088, 0.38, 0.0487], ["Ge", 0.3785, 0.1335, 0.0421], ["Si", 0.1278, 0.8686, 0.0506], ["Ge", 0.3843, 0.6291, 0.0455], ["Si", 0.6263, 0.3786, 0.0435], ["Ge", 0.8833, 0.1273, 0.0454], ["Si", 0.6178, 0.8787, 0.0454], ["Ge", 0.8788, 0.6224, 0.0411], ["Si", 0.9756, 0.2779, 0.0008], ["Ge", 0.2585, 0.9815, 0.0038], ["Si", 0.0379, 0.7298, 0.0032], ["Ge", 0.2331, 0.5108, 0.0077], ["Si", 0.5284, 0.233, 0.9978], ["Ge", 0.7375, 0.0171, 0.0013], ["Si", 0.4759, 0.781, 0.0002], ["Ge", 0.7563, 0.4916, 0.9912], ["Be", 0.0619, 0.6854, 0.803], ["Be", 0.4304, 0.231, 0.5592], ["Be", 0.7392, 0.1733, 0.8708], ["Be", 0.5525, 0.52, 0.7096], ["O", 0.4703, 0.111, 0.5426], ["Be", 0.6245, 0.7186, 0.6672], ["O", 0.9401, 0.7327, 0.6312], ["Be", 0.5441, 0.4, 0.8277], ["Be", 0.2279, 0.6034, 0.7414], ["Be", 0.5713, 0.4847, 0.9032], ["O", 0.4733, 0.1639, 0.7108], ["Be", 0.7884, 0.5589, 0.7297], ["Be", 0.979, 0.2974, 0.5097], ["O", 0.9897, 0.8104, 0.9629], ["Be", 0.2601, 0.7707, 0.7778], ["O", 0.709, 0.8723, 0.7704], ["Be", 0.5444, 0.4412, 0.5537], ["O", 0.5207, 0.3236, 0.584], ["O", 0.9866, 0.9644, 0.4903], ["Be", 0.423, 0.726, 0.7134], ["Be", 0.0697, 0.0601, 0.8609], ["O", 0.273, 0.2884, 0.7303], ["Be", 0.619, 0.3566, 0.7451], ["O", 0.1516, 0.1306, 0.7652], ["Be", 0.61, 0.0751, 0.5401], ["O", 0.4944, 0.5338, 0.8198], ["O", 0.6443, 0.1882, 0.6466], ["O", 0.7032, 0.6307, 0.6404], ["O", 0.0347, 0.8063, 0.8271], ["Be", 0.9818, 0.5277, 0.8698], ["O", 0.5237, 0.4377, 0.5046], ["O", 0.5784, 0.3661, 0.8764], ["Be", 0.4263, 0.5898, 0.5908], ["O", 0.7559, 0.7892, 0.6919], ["O", 0.6312, 0.9347, 0.5538], ["Be", 0.0662, 0.1459, 0.5728], ["O", 0.4574, 0.7096, 0.878], ["Be", 0.078, 0.433, 0.599], ["O", 0.277, 0.4988, 0.7762], ["O", 0.5438, 0.7224, 0.9609], ["O", 0.9033, 0.8803, 0.5639], ["O", 0.7928, 0.9786, 0.9485], ["O", 0.8598, 0.1326, 0.6764], ["O", 0.9999, 0.9336, 0.7538], ["O", 0.233, 0.8916, 0.7553], ["O", 0.9736, 0.0546, 0.82], ["Be", 0.2316, 0.2308, 0.616], ["Be", 0.1947, 0.1648, 0.7148], ["O", 0.0075, 0.384, 0.8787], ["O", 0.2849, 0.398, 0.9735], ["O", 0.1306, 0.837, 0.6865], ["O", 0.4332, 0.0054, 0.8619], ["Be", 0.1191, 0.3097, 0.8621], ["O", 0.132, 0.1337, 0.4617], ["Be", 0.2566, 0.9017, 0.7007], ["O", 0.0049, 0.0044, 0.9088], ["Be", 0.6119, 0.1536, 0.6957], ["O", 0.9213, 0.1893, 0.7567], ["O", 0.0759, 0.2571, 0.5416], ["O", 0.1014, 0.5685, 0.8293], ["Be", 0.8804, 0.1518, 0.8044], ["O", 0.9895, 0.9675, 0.6392], ["O", 0.6741, 0.7015, 0.8273], ["Be", 0.2521, 0.5403, 0.6516], ["O", 0.4541, 0.9395, 0.4862], ["Be", 0.405, 0.7939, 0.8423], ["O", 0.3327, 0.6693, 0.5686], ["Be", 0.6529, 0.9834, 0.7503], ["O", 0.7842, 0.8274, 0.4943], ["O", 0.0263, 0.2198, 0.957], ["O", 0.3263, 0.9202, 0.5611], ["Be", 0.4127, 0.9863, 0.5309], ["O", 0.4947, 0.849, 0.8086], ["Be", 0.6547, 0.1988, 0.7872], ["Be", 0.6675, 0.631, 0.5938], ["O", 0.2097, 0.3271, 0.8266], ["Be", 0.4489, 0.897, 0.6522], ["Be", 0.3812, 0.6077, 0.9029], ["O", 0.4491, 0.5048, 0.9249], ["O", 0.8515, 0.2337, 0.5045], ["Be", 0.395, 0.5686, 0.7863], ["Be", 0.7018, 0.911, 0.6712], ["O", 0.3089, 0.2878, 0.5724], ["Be", 0.8262, 0.198, 0.7179], ["O", 0.2691, 0.7551, 0.8305], ["Be", 0.9884, 0.316, 0.7403], ["O", 0.0764, 0.3724, 0.7692], ["O", 0.4857, 0.2808, 0.9493], ["O", 0.6942, 0.232, 0.7326], ["O", 0.6385, 0.6289, 0.4706], ["O", 0.8683, 0.3695, 0.9907], ["O", 0.3714, 0.8758, 0.986], ["O", 0.0861, 0.165, 0.6838], ["Be", 0.7103, 0.8286, 0.5381], ["Be", 0.3083, 0.4295, 0.7298], ["O", 0.0083, 0.6167, 0.9108], ["Be", 0.9902, 0.917, 0.803], ["Be", 0.9208, 0.4653, 0.6669], ["Be", 0.7651, 0.6512, 0.8785], ["Be", 0.8266, 0.1689, 0.5509], ["O", 0.3633, 0.6845, 0.7565], ["O", 0.5312, 0.6538, 0.6974], ["Be", 0.4809, 0.9898, 0.8118], ["Be", 0.3874, 0.3533, 0.6132], ["O", 0.6564, 0.0126, 0.7025], ["Be", 0.095, 0.1143, 0.9308], ["Be", 0.0201, 0.6161, 0.6264], ["Be", 0.0552, 0.2882, 0.6659], ["Be", 0.0847, 0.9029, 0.9324], ["O", 0.7583, 0.1815, 0.8215], ["O", 0.6412, 0.0979, 0.4774], ["Be", 0.9379, 0.7285, 0.9222], ["Be", 0.7544, 0.1014, 0.6474], ["O", 0.4596, 0.4128, 0.7152], ["Be", 0.8638, 0.7699, 0.589], ["O", 0.235, 0.7804, 0.5027], ["Be", 0.3973, 0.2866, 0.7005], ["O", 0.571, 0.3138, 0.7908], ["Be", 0.0304, 0.846, 0.6535], ["O", 0.1879, 0.9863, 0.8495], ["Be", 0.2934, 0.0112, 0.5978], ["O", 0.9995, 0.4231, 0.4876], ["Be", 0.9036, 0.9854, 0.5997], ["Be", 0.461, 0.1207, 0.7589], ["O", 0.6406, 0.5991, 0.8941], ["Be", 0.183, 0.2723, 0.7783], ["O", 0.7577, 0.9726, 0.6261], ["Be", 0.1568, 0.8464, 0.856], ["Be", 0.3959, 0.397, 0.9465], ["O", 0.1277, 0.3285, 0.6262], ["O", 0.5562, 0.5621, 0.5772], ["O", 0.6269, 0.1294, 0.9887], ["Be", 0.7398, 0.8708, 0.9197], ["Be", 0.2121, 0.6315, 0.8512], ["O", 0.1862, 0.1037, 0.5971], ["O", 0.5794, 0.8469, 0.6412], ["Be", 0.9704, 0.2647, 0.9021], ["Be", 0.023, 0.0743, 0.7654], ["Be", 0.1018, 0.8396, 0.7366], ["O", 0.9625, 0.4911, 0.6189], ["Be", 0.1441, 0.4731, 0.5036], ["O", 0.6936, 0.1696, 0.5634], ["Be", 0.3118, 0.0363, 0.8398], ["Be", 0.9023, 0.889, 0.5151], ["Be", 0.5577, 0.2522, 0.9035], ["O", 0.2365, 0.3593, 0.4915], ["O", 0.149, 0.8055, 0.9055], ["O", 0.1572, 0.4748, 0.5547], ["Be", 0.6465, 0.916, 0.603], ["O", 0.1712, 0.0132, 0.9576], ["O", 0.8112, 0.7594, 0.9078], ["O", 0.0988, 0.1852, 0.8849], ["O", 0.5784, 0.0684, 0.7816], ["O", 0.3533, 0.4932, 0.6183], ["Be", 0.5513, 0.0059, 0.8888], ["O", 0.378, 0.8341, 0.6878], ["O", 0.1312, 0.6994, 0.7593], ["O", 0.3519, 0.252, 0.6502], ["Be", 0.7911, 0.6364, 0.8103], ["Be", 0.822, 0.6779, 0.6634], ["O", 0.8178, 0.6605, 0.763], ["Be", 0.9865, 0.0787, 0.6681], ["O", 0.8727, 0.5718, 0.6911], ["O", 0.2476, 0.5976, 0.8968], ["Be", 0.2029, 0.3256, 0.5417], ["Be", 0.5605, 0.7492, 0.9119], ["Be", 0.2321, 0.5762, 0.5812], ["O", 0.9277, 0.1141, 0.5778], ["O", 0.6732, 0.4802, 0.7316], ["Be", 0.5667, 0.6304, 0.849], ["O", 0.6152, 0.1326, 0.8914], ["O", 0.9559, 0.3531, 0.6928], ["O", 0.8515, 0.1823, 0.9005], ["Be", 0.6221, 0.2309, 0.601], ["O", 0.1312, 0.5833, 0.4665], ["Be", 0.6258, 0.8098, 0.8031], ["Be", 0.8819, 0.0591, 0.9202], ["O", 0.3953, 0.0147, 0.6337], ["O", 0.1437, 0.6376, 0.9828], ["Be", 0.3026, 0.7898, 0.5452], ["Be", 0.3759, 0.1077, 0.6713], ["Be", 0.1393, 0.666, 0.919], ["Be", 0.2567, 0.0291, 0.7583], ["O", 0.2473, 0.5291, 0.6995], ["O", 0.2792, 0.0512, 0.7048], ["O", 0.7424, 0.7255, 0.5695], ["Be", 0.1583, 0.4474, 0.8022], ["O", 0.1568, 0.6055, 0.6229], ["O", 0.3635, 0.0646, 0.7903], ["Be", 0.7746, 0.7794, 0.7418], ["O", 0.8551, 0.5785, 0.8485], ["O", 0.611, 0.8842, 0.9032]]}, "structure_after_r2scan": {"lattice_angstrom": [[11.106, 0.0, 0.0], [0.0, 11.106, 0.0], [0.0, 0.0, 30.856]], "sites_fractional": [["Si", 0.0389, 0.0178, 0.447], ["Ge", 0.2236, 0.2548, 0.4443], ["Si", 0.0169, 0.5013, 0.441], ["Ge", 0.2262, 0.7209, 0.4506], ["Si", 0.5249, 0.014, 0.4503], ["Ge", 0.7475, 0.2103, 0.454], ["Si", 0.5463, 0.5095, 0.4587], ["Ge", 0.7286, 0.7426, 0.4457], ["Si", 0.1167, 0.3741, 0.3937], ["Ge", 0.3871, 0.1363, 0.4093], ["Si", 0.13, 0.8689, 0.4039], ["Ge", 0.3895, 0.6119, 0.4132], ["Si", 0.6343, 0.3692, 0.4105], ["Ge", 0.8856, 0.1118, 0.404], ["Si", 0.6151, 0.877, 0.4015], ["Ge", 0.8793, 0.6302, 0.4056], ["Si", 0.9939, 0.2433, 0.3566], ["Ge", 0.2559, 0.004, 0.3619], ["Si", 0.0038, 0.7529, 0.3593], ["Ge", 0.2559, 0.5055, 0.3597], ["Si", 0.5073, 0.2552, 0.3615], ["Ge", 0.7475, 0.9976, 0.3588], ["Si", 0.4956, 0.7439, 0.361], ["Ge", 0.7498, 0.4978, 0.3616], ["Si", 0.1223, 0.125, 0.3149], ["Ge", 0.3778, 0.375, 0.3149], ["Si", 0.1223, 0.625, 0.3149], ["Ge", 0.3778, 0.875, 0.3149], ["Si", 0.6223, 0.125, 0.3149], ["Ge", 0.8778, 0.375, 0.3149], ["Si", 0.6223, 0.625, 0.3149], ["Ge", 0.8778, 0.875, 0.3149], ["Si", 0.0027, 0.0, 0.2699], ["Ge", 0.2472, 0.25, 0.2699], ["Si", 0.0027, 0.5, 0.2699], ["Ge", 0.2472, 0.75, 0.2699], ["Si", 0.5027, 0.0, 0.2699], ["Ge", 0.7472, 0.25, 0.2699], ["Si", 0.5027, 0.5, 0.2699], ["Ge", 0.7472, 0.75, 0.2699], ["Si", 0.1223, 0.375, 0.225], ["Ge", 0.3778, 0.125, 0.225], ["Si", 0.1223, 0.875, 0.225], ["Ge", 0.3778, 0.625, 0.225], ["Si", 0.6223, 0.375, 0.225], ["Ge", 0.8778, 0.125, 0.225], ["Si", 0.6223, 0.875, 0.225], ["Ge", 0.8778, 0.625, 0.225], ["Si", 0.0027, 0.25, 0.18], ["Ge", 0.2472, 0.0, 0.18], ["Si", 0.0027, 0.75, 0.18], ["Ge", 0.2472, 0.5, 0.18], ["Si", 0.5027, 0.25, 0.18], ["Ge", 0.7472, 0.0, 0.18], ["Si", 0.5027, 0.75, 0.18], ["Ge", 0.7472, 0.5, 0.18], ["Si", 0.1223, 0.125, 0.135], ["Ge", 0.3778, 0.375, 0.135], ["Si", 0.1223, 0.625, 0.135], ["Ge", 0.3778, 0.875, 0.135], ["Si", 0.6223, 0.125, 0.135], ["Ge", 0.8778, 0.375, 0.135], ["Si", 0.6223, 0.625, 0.135], ["Ge", 0.8778, 0.875, 0.135], ["Si", 0.0014, 0.0005, 0.09], ["Ge", 0.2434, 0.2526, 0.0886], ["Si", 0.9966, 0.5032, 0.0921], ["Ge", 0.2519, 0.745, 0.0919], ["Si", 0.4983, 0.0062, 0.089], ["Ge", 0.7486, 0.247, 0.0893], ["Si", 0.4995, 0.5032, 0.0893], ["Ge", 0.7437, 0.754, 0.0885], ["Si", 0.1075, 0.3782, 0.0476], ["Ge", 0.3723, 0.1306, 0.0412], ["Si", 0.1257, 0.87, 0.0497], ["Ge", 0.3806, 0.6291, 0.0432], ["Si", 0.6086, 0.368, 0.0446], ["Ge", 0.881, 0.1244, 0.043], ["Si", 0.6147, 0.8784, 0.0439], ["Ge", 0.8859, 0.6371, 0.0439], ["Si", 0.9759, 0.2751, 0.0001], ["Ge", 0.2547, 0.9789, 0.002], ["Si", 0.0408, 0.734, 0.0008], ["Ge", 0.228, 0.5098, 0.0065], ["Si", 0.5202, 0.224, 0.9958], ["Ge", 0.7331, 0.0144, 0.9996], ["Si", 0.473, 0.7814, 0.999], ["Ge", 0.7738, 0.4719, 0.0146], ["Be", 0.0525, 0.6845, 0.8027], ["Be", 0.4198, 0.2294, 0.5575], ["Be", 0.7338, 0.1733, 0.8701], ["Be", 0.5362, 0.5144, 0.7069], ["O", 0.4601, 0.1096, 0.5403], ["Be", 0.6115, 0.7126, 0.6645], ["O", 0.9262, 0.7284, 0.6292], ["Be", 0.5197, 0.3929, 0.8235], ["Be", 0.2087, 0.6008, 0.7391], ["Be", 0.5545, 0.4689, 0.899], ["O", 0.4623, 0.1664, 0.7094], ["Be", 0.7738, 0.5534, 0.7269], ["Be", 0.9686, 0.2952, 0.5074], ["O", 0.9828, 0.8079, 0.9608], ["Be", 0.2506, 0.7679, 0.7758], ["O", 0.6933, 0.8677, 0.7683], ["Be", 0.5334, 0.4388, 0.5513], ["O", 0.5096, 0.3223, 0.5821], ["O", 0.977, 0.9629, 0.4883], ["Be", 0.4117, 0.7227, 0.7109], ["Be", 0.0627, 0.0588, 0.8592], ["O", 0.2575, 0.2868, 0.7275], ["Be", 0.6206, 0.3489, 0.7441], ["O", 0.1411, 0.1281, 0.7633], ["Be", 0.599, 0.0739, 0.5403], ["O", 0.4805, 0.5307, 0.8166], ["O", 0.6342, 0.1859, 0.6449], ["O", 0.6908, 0.6251, 0.6377], ["O", 0.0275, 0.8061, 0.8265], ["Be", 0.9769, 0.5275, 0.8673], ["O", 0.5173, 0.4348, 0.5019], ["O", 0.5401, 0.3528, 0.8718], ["Be", 0.4124, 0.587, 0.5877], ["O", 0.7419, 0.7847, 0.6894], ["O", 0.6202, 0.9339, 0.5516], ["Be", 0.0559, 0.1416, 0.5706], ["O", 0.4536, 0.7044, 0.8773], ["Be", 0.063, 0.423, 0.596], ["O", 0.2627, 0.4977, 0.7731], ["O", 0.5381, 0.7271, 0.9579], ["O", 0.8931, 0.8767, 0.562], ["O", 0.7861, 0.9742, 0.9463], ["O", 0.8481, 0.1247, 0.6752], ["O", 0.9897, 0.932, 0.7526], ["O", 0.2236, 0.8893, 0.7538], ["O", 0.9638, 0.0525, 0.8194], ["Be", 0.2205, 0.2254, 0.6137], ["Be", 0.1831, 0.1608, 0.7127], ["O", 0.0014, 0.3827, 0.8764], ["O", 0.2748, 0.3959, 0.9718], ["O", 0.1182, 0.8349, 0.6852], ["O", 0.426, 0.0212, 0.8606], ["Be", 0.1138, 0.3086, 0.86], ["O", 0.1274, 0.1298, 0.4593], ["Be", 0.2457, 0.8985, 0.6988], ["O", 0.9994, 0.0028, 0.9076], ["Be", 0.5994, 0.1504, 0.6939], ["O", 0.9118, 0.1857, 0.7554], ["O", 0.0649, 0.2534, 0.5391], ["O", 0.094, 0.5668, 0.8284], ["Be", 0.8713, 0.1499, 0.8032], ["O", 0.9778, 0.9621, 0.6371], ["O", 0.6647, 0.7003, 0.8274], ["Be", 0.2372, 0.545, 0.6492], ["O", 0.4485, 0.9374, 0.484], ["Be", 0.3975, 0.7817, 0.8397], ["O", 0.3194, 0.6637, 0.5637], ["Be", 0.6377, 0.979, 0.7482], ["O", 0.7751, 0.8259, 0.4924], ["O", 0.0244, 0.2187, 0.9561], ["O", 0.3208, 0.9153, 0.5594], ["Be", 0.4063, 0.9822, 0.529], ["O", 0.484, 0.8509, 0.8096], ["Be", 0.6443, 0.1934, 0.7865], ["Be", 0.6539, 0.6294, 0.5913], ["O", 0.2016, 0.3244, 0.8235], ["Be", 0.4374, 0.8932, 0.6499], ["Be", 0.3763, 0.6035, 0.9028], ["O", 0.4439, 0.5027, 0.9261], ["O", 0.8413, 0.2321, 0.5027], ["Be", 0.382, 0.5658, 0.7828], ["Be", 0.6868, 0.906, 0.6693], ["O", 0.2979, 0.2854, 0.5704], ["Be", 0.8175, 0.1904, 0.7167], ["O", 0.262, 0.7494, 0.8288], ["Be", 0.9765, 0.314, 0.7388], ["O", 0.0634, 0.3711, 0.7677], ["O", 0.4754, 0.2753, 0.9483], ["O", 0.6871, 0.2255, 0.7312], ["O", 0.6345, 0.6251, 0.468], ["O", 0.8666, 0.3694, 0.987], ["O", 0.3685, 0.8754, 0.9838], ["O", 0.0746, 0.1585, 0.6816], ["Be", 0.6989, 0.8275, 0.5357], ["Be", 0.2909, 0.4297, 0.7257], ["O", 0.002, 0.6155, 0.9093], ["Be", 0.9816, 0.9154, 0.8019], ["Be", 0.9109, 0.4612, 0.665], ["Be", 0.7551, 0.64, 0.8767], ["Be", 0.816, 0.1673, 0.5492], ["O", 0.3525, 0.6831, 0.7542], ["O", 0.5191, 0.6493, 0.695], ["Be", 0.4697, 0.9923, 0.8108], ["Be", 0.3736, 0.3524, 0.6118], ["O", 0.6389, 0.0073, 0.7002], ["Be", 0.0905, 0.1135, 0.9294], ["Be", 0.0083, 0.6135, 0.6238], ["Be", 0.0436, 0.2818, 0.664], ["Be", 0.0801, 0.9015, 0.9303], ["O", 0.7491, 0.1812, 0.8206], ["O", 0.6357, 0.0967, 0.4734], ["Be", 0.9257, 0.7228, 0.9212], ["Be", 0.7424, 0.0964, 0.646], ["O", 0.4354, 0.4169, 0.7104], ["Be", 0.851, 0.7671, 0.5871], ["O", 0.2211, 0.786, 0.5002], ["Be", 0.3832, 0.2868, 0.6984], ["O", 0.5569, 0.3078, 0.7869], ["Be", 0.0185, 0.8412, 0.6521], ["O", 0.1811, 0.9852, 0.8477], ["Be", 0.2848, 0.0073, 0.5959], ["O", 0.9918, 0.4198, 0.4845], ["Be", 0.8935, 0.9818, 0.5977], ["Be", 0.4511, 0.1262, 0.7581], ["O", 0.6412, 0.5636, 0.8872], ["Be", 0.1722, 0.2705, 0.7754], ["O", 0.7442, 0.9687, 0.6242], ["Be", 0.1504, 0.8455, 0.8546], ["Be", 0.3882, 0.3939, 0.9463], ["O", 0.1135, 0.3202, 0.6234], ["O", 0.5426, 0.5608, 0.5741], ["O", 0.6253, 0.129, 0.9863], ["Be", 0.7289, 0.866, 0.9184], ["Be", 0.2067, 0.6266, 0.8495], ["O", 0.177, 0.0988, 0.594], ["O", 0.5663, 0.8408, 0.6381], ["Be", 0.9657, 0.263, 0.8991], ["Be", 0.0133, 0.072, 0.7637], ["Be", 0.0905, 0.8381, 0.7353], ["O", 0.953, 0.487, 0.6169], ["Be", 0.1365, 0.4691, 0.5019], ["O", 0.6831, 0.1697, 0.5617], ["Be", 0.303, 0.0411, 0.8383], ["Be", 0.8929, 0.8874, 0.5133], ["Be", 0.538, 0.2437, 0.9006], ["O", 0.2282, 0.3554, 0.4901], ["O", 0.1458, 0.8041, 0.904], ["O", 0.1441, 0.4708, 0.5529], ["Be", 0.6343, 0.9116, 0.6008], ["O", 0.1681, 0.0113, 0.9555], ["O", 0.7957, 0.7494, 0.9082], ["O", 0.0934, 0.1841, 0.8832], ["O", 0.5679, 0.0664, 0.7801], ["O", 0.3387, 0.4929, 0.6161], ["Be", 0.5434, 0.0126, 0.8866], ["O", 0.3652, 0.8296, 0.6849], ["O", 0.1175, 0.6983, 0.7582], ["O", 0.3391, 0.2485, 0.6479], ["Be", 0.7817, 0.6369, 0.8084], ["Be", 0.8089, 0.6727, 0.661], ["O", 0.7987, 0.655, 0.7603], ["Be", 0.9749, 0.0718, 0.6667], ["O", 0.8602, 0.5669, 0.6889], ["O", 0.2427, 0.5946, 0.8955], ["Be", 0.1924, 0.3209, 0.5398], ["Be", 0.5351, 0.7719, 0.911], ["Be", 0.2181, 0.5742, 0.5787], ["O", 0.917, 0.1104, 0.5757], ["O", 0.6592, 0.4727, 0.7277], ["Be", 0.5633, 0.6178, 0.8476], ["O", 0.6126, 0.133, 0.8915], ["O", 0.9456, 0.3484, 0.6908], ["O", 0.8472, 0.1809, 0.8993], ["Be", 0.6119, 0.231, 0.5997], ["O", 0.1278, 0.5801, 0.4648], ["Be", 0.6145, 0.8085, 0.803], ["Be", 0.8758, 0.0563, 0.9187], ["O", 0.3867, 0.013, 0.6318], ["O", 0.1412, 0.6382, 0.9812], ["Be", 0.2905, 0.7873, 0.5428], ["Be", 0.3653, 0.1055, 0.6696], ["Be", 0.1332, 0.6648, 0.9166], ["Be", 0.2472, 0.027, 0.7566], ["O", 0.2242, 0.5296, 0.6967], ["O", 0.2695, 0.0485, 0.7029], ["O", 0.7291, 0.7246, 0.5672], ["Be", 0.1471, 0.4451, 0.8], ["O", 0.1449, 0.6115, 0.6197], ["O", 0.3528, 0.0666, 0.7884], ["Be", 0.7573, 0.7744, 0.7395], ["O", 0.8528, 0.5816, 0.8453], ["O", 0.601, 0.8909, 0.9009]]}, "definitions": "The barrier for holes is the channel's valence edge less the insulator's, and that for electrons is the insulator's conduction edge less the channel's. By our own rule, the glass's valence edge passes over one filled level for every 20 anions, which in oxides usually puts it 0.2 to 0.7 eV under the highest, and with nitrogen can put it further. Its conduction edge passes over up to as many empty levels that are spread over fewer than ten atoms.", "run_times": ["r²SCAN and HSE06 on the channel's crystal in our DFT code (8 atoms): 40 s on 16 vCPUs (AMD EPYC).", "melt, quench and vibrations of the glass with PET-MAD, 6 runs (152 atoms): 3,662 to 5,825 s each on 4 vCPUs (AMD EPYC).", "r²SCAN relaxation of the glass in our DFT code, 6 runs (152 atoms): 61 to 230 s each on 16 vCPUs (AMD EPYC, Intel Xeon).", "levels of the glass in our DFT code, once with HSE06 and twice with dielectric-dependent PBE0, 6 runs (152 atoms): 126 to 235 s each on 16 vCPUs (AMD EPYC, Intel Xeon).", "melt and quench of the insulator on the channel with PET-MAD, 10 runs (280 atoms): 759 to 4,358 s each on 16 vCPUs (AMD EPYC, Intel Xeon).", "r²SCAN relaxation of the stack in our DFT code, 10 runs (280 atoms): 106 to 469 s each on 16 vCPUs (AMD EPYC, Intel Xeon)."]}